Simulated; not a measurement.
{"formula": "WNi5Pt6", "space_group": "Immm", "property": "magnetocrystalline anisotropy and orbital moments", "method": {"name": "r²SCAN with spin–orbit coupling, in the projected form, by second variation, summed by tetrahedra", "program": "dft", "known_error": "On 20 ferromagnetic metals in our tests, given their measured structures and orders, it had the measured easy direction for 16 and the anisotropy constant within a factor of two for 10, but another order can reverse its sign. r²SCAN has no unique form for spins that can tilt. On 60 random magnets with small cells, in the DFT code but with smearing, older PAW data and coarser k-meshes, the spin–orbit part in its multicollinear form, which we trust less, differed from the projected form's by a median of 21%, and had the other sign for 6. In the projected form, second variation came within 10% of self-consistent runs for 56 of the 58 of those that had both."}, "notes": ["The anisotropy is for 0 K, and includes the dipolar energy. We haven't tested the orbital moments against measurements.", "The remaining notes are on the crystal's structure and ground state.", "r²SCAN can give a metal moments that are too large, or that the real one lacks, and can choose the wrong order."], "caution": "Some of these results are doubtful; see the notes after them.", "values": {"anisotropy_constant_MJ_per_m3": 0.14, "anisotropy_energy_meV_per_magnetic_atom": 0.047, "easy_axis": "c", "hard_axis": "b", "direction_is_clear_of_the_k_point_error": false, "spin_magnetisation_T": 0.15, "orbital_moments_μB": {"spins along c": {"W": 0.005, "Ni1": 0.03, "Ni2": 0.012, "Ni3": 0.005, "Pt1": 0.012, "Pt2": 0.041}, "spins along a": {"W": 0.002, "Ni1": 0.048, "Ni2": 0.025, "Ni3": 0.008, "Pt1": 0.029, "Pt2": 0.022}}}, "structure": {"cell": {"a": 3.829, "b": 7.291, "c": 11.562}, "sites": [["W", "2a", 0, 0, 0], ["Ni", "2d", 0.5, 0, 0.5], ["Ni", "4i", 0, 0, 0.3319], ["Ni", "4j", 0.5, 0, 0.1584], ["Pt", "4h", 0, 0.2442, 0.5], ["Pt", "8l", 0, 0.2521, 0.1681]], "relaxed_in": "r²SCAN", "starting_structure": "a calculated one from the Alexandria database"}, "ground_state": {"method": "r²SCAN", "program": "dft", "energy_above_hull_meV_per_atom": 0, "magnetic_order": "ferrimagnetic"}, "notes_on_the_results": {"notes": ["In the calculated order, spins are opposed in all of the Ni1–Ni2 pairs at 2.73 Å and in none of the Ni1–Ni1 pairs at 3.83 Å. An element's sites are numbered as they come in the structure. The real crystal's pattern can be another.", "Spin–orbit coupling is added to the collinear state by second variation. In r²SCAN the spin moments within atomic spheres are W −0.07, Ni1 −0.97, Ni2 0.94, Ni3 0.40, Pt1 0.10, Pt2 0.11 μB. The magnetic atoms are taken to be those of Ni1 and Ni2.", "The easiest direction comes out as c. Spins along a cost 0.047 meV per magnetic atom more, and along b, the hardest, 1.424. The barrier between the first two is K = 0.14 MJ/m³, to within about 0.07 from the k-points and how they are summed. K is too near its error, so which direction is easier isn't settled.", "In meV per magnetic atom, the energy along a less that along c is made of +0.099 from spin–orbit coupling in second variation with smearing, −0.050 from removing the smearing and −0.003 from the dipolar fields between the atoms (without a sample's shape). Half the change in each element's spin–orbit energy is W +0.030, Ni −0.139, Pt +0.150. That splits what two elements cause together equally between them, and would add up to the first part if second order were exact. Here the shares add up to +0.041, which is far from it, so they are at best a rough guide to which element causes the anisotropy.", "Orbital moments are means over a site's atoms, projected on orthogonalised (Löwdin) atomic orbitals, in second variation, and positive where parallel to the atom's spin.", "The anisotropy field 2|K|/M would be 2.33 T and the hardness 2.78, but no field, magnetic hardness or energy product is given as a value, since K's sign isn't settled.", "The elements' parts nearly cancel, so second variation may be far off a self-consistent result.", "The dipolar part is summed over the spin density of the run without spin–orbit coupling. It leaves out each atom's field on itself, taking an atom to be all the points that lie nearest to it.", "In its projected form, r²SCAN sees the spin density only along the direction that is being tested, so a tilt of the spins away from that direction has no exchange field.", "The finest k-mesh has 10,125 points. The directions' energies are summed on it by tetrahedra, which have no smearing but converge more slowly with the k-mesh. The density, the spin and orbital moments and the elements' shares have a Gaussian smearing of 0.1 eV. The PAW data and the cutoff, of 627 eV, are the defaults of the DFT code."]}, "run_times": {"this_property": ["r²SCAN single point (12 atoms, 375 k-points, spin-polarised): 39 s on 8 vCPUs (Intel Xeon).", "NumPy and SciPy, dipolar sum over the spin density: 5 s on 8 vCPUs (Intel Xeon).", "r²SCAN single point with force-theorem magnetic anisotropy, continued from the converged state, 2 runs (12 atoms, 375 k-points, spin-polarised): 5.6 min (3,000-point k-mesh for the non-self-consistent bands) and 15 min (10,125-point k-mesh for the non-self-consistent bands) on 8 vCPUs (Intel Xeon).", "Together these used 2.8 vCPU-hours."]}}